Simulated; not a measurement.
{"formula": "Tl2Ca2RuO6", "space_group": "C2/m", "property": "band gap", "method": {"name": "HSE06, without phonons or spin–orbit coupling", "program": "dft", "known_error": "In our tests HSE06 left no gap in two magnets that are measured to have one of about 1 eV or more."}, "notes": ["The calculation keeps the crystal's symmetry, so it could miss a gap that needs orbitals or charges to order, or atoms to pair.", "Spin–orbit coupling, which is left out, can open a gap in a partly filled 4d or 5d shell.", "The remaining notes are on the crystal's structure and ground state.", "Without a U, r²SCAN can turn an insulating oxide or halide with moments into a metal.", "The magnetic orders were compared without spin–orbit coupling, which is strong on Ru, and can change which is lowest.", "r²SCAN can give a metal moments that are too large, or that the real one lacks, and can choose the wrong order."], "values": {"band_gap_eV": 0.0}, "structure": {"cell": {"a": 5.748, "b": 9.906, "c": 6.294, "beta": 103.92}, "sites": [["Tl", "4g", 0, 0.165, 0], ["Ca", "4h", 0, 0.337, 0.5], ["Ru", "2c", 0, 0, 0.5], ["O", "4i", 0.2216, 0, 0.306], ["O", "8j", 0.188, 0.1428, 0.673]], "relaxed_in": "r²SCAN", "starting_structure": "a calculated one from the Alexandria database"}, "ground_state": {"method": "r²SCAN", "program": "dft", "energy_above_hull_meV_per_atom": 105, "band_gap_eV": 0.0, "band_gap_with_spin_orbit_eV": 0.0, "magnetic_order": "ferromagnetic"}, "notes_on_the_results": {"notes": ["The valence and conduction bands overlap, by at least 0.26 eV.", "It isn't counted as a half-metal in HSE06: the minority spin has a gap of 1.25 eV, but the Fermi level lies at or beyond its lower edge."]}, "run_times": {"this_property": ["HSE06 single point with band energies, 2 runs (11 atoms, 100 k-points, bands at 15 k-points, spin-polarised): 58 to 97 s each on 16 vCPUs (Intel Xeon).", "PBEsol+U single point, 6 runs (11 atoms, 18 k-points, spin-polarised): 5 to 17 s each on 4 vCPUs, summing to 64 s.", "PBEsol+U search for the lowest filling of the orbitals (11 atoms, 18 k-points, spin-polarised, light settings): 17 s on 4 vCPUs (AMD EPYC).", "Together these used 47 vCPU-minutes."]}}